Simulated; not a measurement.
{"material": "amorphous Ge₂₅Sb₉Se₆₁Te₅", "family": "selector and phase-change alloys", "design": {"base": "Se", "second": "Ge", "second_percent": 25, "third": "Sb", "third_percent": 9, "fourth": "Te", "fourth_percent": 5}, "nominal_atomic_percent": {"Ge": 25.0, "Sb": 9.0, "Se": 61.0, "Te": 5.0}, "method": "One cell of this glass, which learned potentials quenched from the melt and DFT then relaxed. One cell's values scatter about the glass's. The melts were cooled under a load, which was chosen to bring six trial glasses near their measured densities. So fast a quench leaves more disorder than a real glass has, and the composition may really crystallise or unmix. VASP then calculated the cells in r²SCAN+rVV10 at one k-point, without spin. A cell counts as relaxed if no force is over 0.15 eV/Å. A learned potential proposes how the ions follow a strain or a field, and directions in which it slides are pinned. That can leave one cell's modulus a fifth too high. The moduli are Voigt's averages, an upper bound. Neighbours are counted within 0.4 Å of the sum of their covalent radii but not across four-membered rings, and their means are over the atoms. The mean bond length averages each kind of bond's median. The formation energy is from the elements' crystals and molecules, whose runs had their own cutoff and k-meshes, with no correction. The electrons' responses are plain r²SCAN's. The spectrum is of independent electrons on a finer mesh, with the empty bands raised by HSE06's shift. Tauc's line is fitted where α is 100,000 to 400,000 per cm. The index is at 1550 nm, from that spectrum alone. The index leaves out the defects' absorption, below the Tauc gap or under 0.25 eV in r²SCAN. A nearly gapless cell's index can be a fifth from the others'.", "check_against_measurements": {"summary": "Against measurements on chalcogenide films and glasses, this method's mean error, and its root-mean-square error in a change, were: density 3% low and 4% (32 cases, and 1 with no value); Young's modulus 14% low and 20% (32 cases); index 7% high and 11% (18 cases); dielectric constant κ 4% high and 24% (8 cases, and 2 with no value); Tauc gap 22% low and 29% (27 cases). Over amorphous materials of all sorts, they were 1% high and 2% for 50 bond lengths, and 1% high and 13% for 53 coordination numbers. Between like materials the Tauc gap did no better than predicting no change. There were too few cases to judge dielectric constant κ. No formation energy or thermal conductivity was compared.", "properties": {"density": {"bar": "met", "least_change_taken_as_resolved": "10%"}, "Young's modulus": {"bar": "missed, with an error in a change of 20%, against a bar of 13% and 44% for predicting no change", "least_change_taken_as_resolved": "22%"}, "refractive index": {"bar": "missed, with an error in a change of 11%, against a bar of 3.5% and 22% for predicting no change", "least_change_taken_as_resolved": "13%"}, "mean bond length": {"bar": "missed, with an error in a change of 2.7% among films, against a bar of 2% and 22% for predicting no change", "least_change_taken_as_resolved": "4%"}, "mean coordination number": {"bar": "missed, with an error in a change of 13% (15% among films), against a bar of 10% and 69% for predicting no change", "least_change_taken_as_resolved": "17%"}}, "failed": {"Tauc gap, between like materials": "an error in a change of 29%, against a bar of 9% and 24% for predicting no change"}}, "atoms_in_the_cell": {"Ge": 25, "Sb": 10, "Se": 62, "Te": 5}, "density_g_per_cm3": 4.504, "youngs_modulus_gpa": 17.204, "mean_coordination": 2.588, "mean_bond_length_angstrom": 2.455, "formation_energy_ev_per_atom": -0.182, "static_dielectric_constant": 11.64, "refractive_index": 2.733, "tauc_gap_ev": 1.557, "bulk_modulus_gpa": 14.102, "shear_modulus_gpa": 6.634, "electronic_dielectric_constant": 7.309, "hse06_gap_between_levels_at_gamma_ev": 1.371, "failures": [], "structure_from_the_learned_potential": {"cubic_cell_side_angstrom": 14.703, "positions_angstrom": {"Ge": [[0.912, 11.621, 3.567], [13.919, 12.418, 12.643], [11.597, 13.249, 10.796], [0.008, 4.838, 3.785], [14.294, 3.218, 9.778], [9.765, 2.617, 0.77], [0.873, 6.426, 8.626], [6.694, 4.531, 2.025], [8.025, 11.852, 4.153], [3.382, 7.719, 10.751], [8.09, 3.82, 8.465], [10.306, 10.745, 1.557], [12.106, 5.754, 7.979], [6.625, 7.491, 1.195], [3.627, 5.624, 3.812], [2.488, 14.243, 13.393], [0.556, 6.045, 12.162], [4.586, 10.495, 10.965], [14.12, 14.339, 8.277], [1.59, 14.632, 1.862], [3.177, 8.783, 2.695], [8.624, 11.248, 12.417], [7.569, 11.215, 7.036], [9.055, 7.463, 12.781], [10.132, 14.241, 2.926]], "Sb": [[6.351, 0.252, 13.416], [12.547, 2.057, 3.207], [13.12, 5.542, 0.958], [8.78, 6.316, 9.295], [5.231, 3.277, 6.6], [12.502, 8.92, 13.596], [13.097, 11.652, 6.577], [2.068, 0.127, 5.726], [10.366, 8.905, 6.132], [6.449, 0.856, 9.179]], "Se": [[8.911, 1.625, 8.955], [10.452, 6.193, 6.333], [4.884, 3.669, 3.321], [12.743, 11.195, 10.966], [2.983, 7.44, 8.402], [12.655, 14.449, 12.538], [7.607, 4.097, 6.125], [4.96, 7.109, 5.091], [9.453, 9.335, 11.274], [5.999, 11.371, 5.265], [13.23, 3.613, 5.144], [9.877, 12.061, 14.302], [14.188, 0.203, 5.955], [5.754, 3.559, 9.267], [7.816, 13.766, 2.821], [11.44, 12.253, 3.042], [11.038, 6.423, 13.398], [6.798, 12.423, 8.983], [14.164, 3.906, 12.12], [13.657, 6.868, 3.147], [0.078, 7.401, 14.117], [1.466, 12.829, 11.823], [5.68, 0.702, 6.712], [14.464, 7.455, 10.462], [2.929, 5.805, 12.101], [5.651, 8.39, 10.641], [6.917, 2.741, 12.81], [11.986, 9.739, 7.985], [1.504, 4.169, 8.814], [9.455, 12.253, 6.041], [1.688, 10.339, 1.681], [1.039, 1.054, 14.531], [0.365, 12.163, 8.274], [14.008, 6.725, 6.897], [8.111, 8.958, 7.474], [11.267, 6.53, 10.05], [14.401, 13.374, 2.502], [0.496, 0.995, 9.896], [9.213, 13.149, 11.009], [7.853, 6.375, 2.94], [0.291, 3.818, 1.646], [5.269, 9.397, 1.749], [14.396, 10.085, 4.883], [8.008, 8.751, 14.461], [1.918, 4.765, 5.198], [8.562, 9.899, 2.934], [11.755, 14.223, 8.613], [5.886, 5.545, 0.044], [10.698, 0.956, 4.712], [11.69, 8.834, 1.398], [13.812, 11.169, 14.568], [7.7, 2.395, 1.935], [5.122, 0.578, 1.052], [10.818, 0.481, 0.86], [2.707, 6.606, 1.88], [2.158, 1.51, 3.515], [10.984, 4.03, 2.307], [12.304, 3.364, 8.476], [2.768, 12.515, 4.742], [7.702, 5.888, 11.641], [4.155, 0.594, 12.05], [2.435, 9.708, 11.632]], "Te": [[4.284, 11.992, 8.832], [9.441, 2.77, 12.875], [6.018, 11.605, 12.882], [3.686, 13.168, 0.912], [2.997, 8.744, 5.291]]}}, "structure_relaxed_by_dft": {"cubic_cell_side_angstrom": 14.673, "positions_angstrom": {"Ge": [[0.757, 11.509, 3.412], [13.727, 12.492, 12.651], [11.51, 13.314, 10.669], [0.036, 4.875, 3.683], [14.57, 3.071, 9.68], [9.69, 2.593, 0.721], [1.181, 6.243, 8.504], [6.689, 4.505, 2.027], [7.917, 11.843, 4.372], [3.562, 7.724, 10.592], [8.203, 3.923, 8.432], [9.989, 10.94, 1.508], [12.318, 5.728, 8.072], [6.495, 7.458, 1.134], [3.651, 5.632, 3.802], [2.356, 14.184, 13.352], [1.065, 5.741, 12.076], [4.266, 10.688, 11.126], [14.116, 14.278, 8.172], [1.614, 14.5, 1.905], [3.014, 8.725, 2.56], [8.419, 11.128, 12.354], [7.509, 11.272, 7.376], [9.146, 7.422, 12.944], [9.998, 14.314, 3.078]], "Sb": [[6.213, 0.134, 13.198], [12.483, 2.123, 3.126], [13.534, 5.373, 0.568], [9.038, 6.367, 9.301], [5.275, 3.558, 6.586], [12.325, 8.931, 13.564], [13.042, 11.615, 6.418], [2.118, 14.599, 5.704], [10.185, 8.914, 6.346], [6.364, 1.098, 9.232]], "Se": [[8.887, 1.688, 8.988], [10.628, 6.208, 6.447], [4.91, 3.645, 3.396], [12.772, 11.307, 10.821], [3.272, 7.311, 8.24], [12.562, 14.563, 12.402], [7.698, 4.288, 6.102], [4.966, 7.226, 4.987], [10.214, 9.312, 11.843], [5.947, 11.271, 5.579], [13.172, 3.726, 5.047], [9.312, 12.286, 14.375], [14.225, 0.279, 5.896], [5.871, 3.798, 9.262], [7.664, 13.889, 3.239], [11.22, 12.272, 3.117], [10.982, 6.23, 13.691], [6.577, 12.613, 9.199], [0.027, 3.59, 12.048], [13.661, 6.812, 2.747], [0.638, 6.974, 14.028], [1.327, 12.672, 11.871], [5.616, 0.968, 6.743], [0.059, 7.081, 10.41], [3.434, 5.674, 11.798], [5.673, 8.776, 10.733], [6.741, 2.742, 12.794], [12.067, 9.704, 7.921], [1.794, 3.966, 8.624], [9.42, 12.161, 6.225], [1.433, 10.186, 1.507], [0.892, 0.942, 14.553], [0.366, 12.082, 8.072], [14.163, 6.715, 6.92], [8.157, 9.08, 8.078], [11.487, 6.401, 10.186], [14.274, 13.382, 2.563], [0.66, 0.815, 9.806], [9.187, 13.027, 10.795], [7.824, 6.402, 2.869], [0.514, 3.646, 1.722], [5.085, 9.349, 1.598], [14.219, 9.967, 4.742], [7.748, 8.778, 14.314], [1.901, 4.866, 5.188], [8.336, 9.996, 2.981], [11.759, 14.281, 8.483], [5.838, 5.448, 0.032], [10.679, 1.119, 4.763], [11.172, 8.906, 1.221], [13.236, 11.327, 14.579], [7.638, 2.352, 1.894], [5.115, 0.364, 0.929], [10.675, 0.43, 0.934], [2.715, 6.481, 1.817], [2.257, 1.405, 3.58], [11.014, 4.054, 2.068], [12.526, 3.311, 8.482], [2.676, 12.291, 4.574], [7.747, 6.094, 11.555], [3.938, 0.644, 11.991], [2.207, 9.505, 11.402]], "Te": [[4.069, 12.149, 8.94], [9.263, 2.698, 12.806], [5.443, 11.681, 13.199], [3.595, 12.964, 0.748], [2.911, 8.736, 5.167]]}}, "run_times": ["melt and quench on a learned NEP in LAMMPS, and an anneal on PET-MAD-S 1.6, 6 runs (98 to 102 atoms): 787 to 968 s each on 4 vCPUs (AMD EPYC, Intel Xeon).", "r²SCAN+rVV10 relaxation in VASP, 6 runs (98 to 102 atoms): 492 to 1,475 s each on 16 vCPUs (AMD EPYC, Intel Xeon).", "r²SCAN response to a field in VASP, 4 runs (98 to 102 atoms): 1,238 to 4,480 s each on 16 vCPUs (AMD EPYC, Intel Xeon).", "r²SCAN+rVV10 force constants in VASP, 4 runs (98 to 102 atoms): 678 to 826 s each on 16 vCPUs (AMD EPYC).", "r²SCAN+rVV10 elastic constants in VASP, 6 runs (98 to 102 atoms): 707 to 1,799 s each on 16 vCPUs (AMD EPYC, Intel Xeon).", "HSE06 levels in VASP, 4 runs (98 to 102 atoms): 159 to 400 s each on 16 vCPUs (AMD EPYC, Intel Xeon).", "r²SCAN optical spectrum in VASP, 4 runs (98 to 102 atoms): 576 to 636 s each on 16 vCPUs (AMD EPYC)."]}